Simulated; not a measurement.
{"property": "capture of carriers at a defect's level", "host": "α-Al₂O₃", "formula": "Al2O3", "space_group": "R-3c", "defect": "Mg on a site of Al next to Si on a site of Al", "symbol": "Mg_Al–Si_Al", "level": "(+1/0)", "series": ["Capture at the levels of Mg_Al–Si_Al in α-Al₂O₃", "Capture at the (+1/0) level of Mg_Al in α-Al₂O₃, alone and with a neighbouring defect", "Capture at the (+1/0) level of Si_Al in α-Al₂O₃, alone and with a neighbouring defect"], "method": "Every value is calculated by DFT, and not measured, in our plane-wave PAW DFT code. Each is under its method's name: the screened hybrid HSE06; DD-r²SCAN, which is r²SCAN with a share of 1/ε∞ = 0.322 of unscreened exact exchange; the middle-range hybrid HISS; or plain r²SCAN, whose gap is too narrow. The cell has 190 sites, on r²SCAN's lattice, with one mean-value k-point and smooth cutoffs centred on 510 eV (HSE06 and HISS) and 540 eV (DD-r²SCAN and r²SCAN). Each charge's start came from a search of many sites, shapes and spins in r²SCAN and HSE06, on an earlier build. HSE06 relaxed those starts. To find two states that a downhill path joins, one charge's structure is then given the other charge and relaxed. Each method relaxed both states at those spins, and followed each along the line through the minima, with closed shells kept unpolarised. Lower electronic states were searched for at both minima's structures, and not at the other points. The points take a looser SCF tolerance than the default, which moved a test's energy by under 0.2 meV. Where the carrier leaves its orbital on the defect, the difference of the two curves is extended as a straight line. Levels have Kumagai and Oba's correction (Phys. Rev. B 89, 195205), and count from that method's own band edges. The ions beyond the cell are added, as a second vibration that a point charge displaces, to the relaxation energies, Huang–Rhys factors, light, barriers and cross-sections. Cross-sections follow Alkauskas, Yan and Van de Walle (Phys. Rev. B 90, 075202), on each method's anharmonic curves. All take HSE06's electron–phonon coupling with the bands within 26 meV of the edge, uncorrected for the cell's charge, and a point charge's Sommerfeld factor at HSE06's harmonic mean mass. That analysis is by our own code. There is no spin–orbit coupling, dispersion term, vibrational entropy or narrowing of the gap by vibrations.", "lab_check": {"result": "This kind missed most of the marks that were set before it was compared with measurements. Only its levels passed. The figures are HSE06's, mostly for Si, Ge and GaN, and no gate oxide or silicon nitride was checked.", "levels": "Passed in HSE06 and DD-r²SCAN, and missed in the other two. 55 of 57 were found, and missed by 0.13 eV on average (10% of the gap), and by up to 0.67. DD-r²SCAN's missed by 0.13, HISS's by 0.18 and r²SCAN's by 0.28. Differences within a host missed by 0.14 eV, which is 90% of their mean size, though those over 0.2 eV had the right sign in 93% of pairs. The only three in oxides (Ga₂O₃ and ZnO) were all about 0.4 eV too shallow (34 to 71% of their depth). HSE06's gaps of GaN and AlN are 8% too narrow, and the other hybrids' 5 to 16% too wide. Oxides' gaps may be further off.", "relaxation_energies": "Missed. 20 were too large by 0.17 eV on average (53% of the measured mean), as an offset and not a factor, and the other hybrids' were larger still. In GaN about 0.07 eV of that comes from how the measured ones are defined. Changes within a host were good to 28%, and those over 0.1 eV had the right sign in 96% of pairs. Ten phonon energies were 37% too low, largely as they leave out the ions beyond the cell.", "light": "Missed. All 16 energies were too low, by 0.45 eV on average (17%; DD-r²SCAN's missed by 12% and HISS's by 11%) and by up to 1.3 in ZnO, though changes over 0.2 eV within a host all had the right sign. Ten widths in GaN were within 11% on average, but their order was unreliable.", "cross_sections": "Missed badly. 30 of 44 got a value. The 16 that release under three times their relaxation energy were off by a median factor of 10, and by up to 10⁵. The other 14 were off by a median factor of about 6,000, and by up to 10¹⁰ or more, nearly all too low, as were all 7 at attractive centres.", "barriers": "Missed. The cross-sections' own had a value for only 11, which missed by 0.02 eV on average, or as much as their size. Of the 16 classical barriers on the curves, 8 were under 0.1 eV, and the rest were 0.12 to 2.3 eV. So a high barrier or a small cross-section here doesn't show that the real capture is slow."}, "known_error": "A random sample, of 69 levels of 25 defects, was repeated in HSE06 in a cell about twice as large, at one k-point. In gaps over 2 eV the levels moved by 0.3% of the gap on average, the relaxation energies by 1.5% of their mean and the barriers by 5% of theirs. In narrower gaps those were 1.3%, 7% and 27%, the last mostly in a few cases. Cross-sections typically moved under twofold, but at worst by over 10⁵ (in Ge). By the later, fuller set of those repeats, about one in nine distances between the minima, and one in seven Huang–Rhys factors, moved by 10% or more. Searching 26 crossings in all coordinates changed their barriers by about 20% of their mean, and lowered 5 by over 0.1 eV. In a small cell, VASP's HSE06 repeated 172 sums of the two relaxation energies to 0.3% of their mean in the wider gaps, and to 0.5% in the narrower. In one more it ended in another electronic state, and was 55% higher. A barrier that rests on an extended curve is rough. Searching 61 defects again, with three times the random moves, found a lower state at 7 of their 183 stable charges (4%).", "definitions": "Q is the mass-weighted distance along the straight line from the higher charge's minimum (x = 0) to the lower's (x = 1). A charge's relaxation energy is its energy at the other's structure above its own minimum. Its phonon energy is from the cell's curvature along Q about that minimum, and its Huang–Rhys factor counts the phonons in its relaxation. A barrier on the curves is the least classical energy at which the two states meet, with the carrier at its band's edge. Tunnelling or a crossing off the line can make a real activation energy far lower, and a repulsive centre's field adds to it. Marcus's is (released − λ)²/4λ, for the mean relaxation energy λ, where the two are within twofold. A capture is inverted if it releases more than the final charge's relaxation energy. Light's energies are vertical ones, between the level and that band's edge. They're given where they lie in the gap and both charges keep the carrier on the defect, and don't show that it glows. A width is at half height, for a Gaussian. It takes one vibration along the line for all those in the cell, and so is narrower than they would give wherever soft and stiff ones both take part. A cross-section is for direct capture by many phonons alone, into one final structure, and is the coefficient over √(3kT/m), with the density-of-states mass. It leaves out capture through excited or hydrogen-like states, other vibrations, Auger capture and light, so a real one can be far larger. The carrier is taken to be in its band, though many oxides trap holes by themselves. A host's atom between the sites, with an empty site beside it, has sometimes just swung aside by about 1 Å, with its bonds whole. A small v is a vacancy.", "notes_with_values_in_HSE06_unless_they_name_another_method": ["Some of these results are doubtful; see the notes after them."], "band_gap_eV": {"HSE06": 8.11, "DD-r²SCAN": 10.15, "HISS": 9.45, "r²SCAN": 7.15}, "level_above_valence_band_eV": {"HSE06": 0.42, "DD-r²SCAN": 1.46, "HISS": 0.92, "r²SCAN": -0.09}, "distance_between_the_minima_u½Å": {"HSE06": 1.56, "DD-r²SCAN": 1.72, "HISS": 1.72, "r²SCAN": 0.42}, "longest_move_of_an_atom_Å": {"HSE06": 0.16, "DD-r²SCAN": 0.17, "HISS": 0.17, "r²SCAN": 0.03}, "part_of_each_relaxation_energy_from_ions_beyond_the_cell_eV": 0.39, "states": [{"charge": 1, "net_spin_μB": 1, "structure_in_HSE06": "One Si lies on a 6-fold site of Al, with 6 O at 1.76 to 1.89 Å. One Mg lies on a 6-fold site of Al, with 6 O at 1.93 to 2.33 Å. Those two atoms are 3.35 Å apart.", "relaxation_is_a_rough_one_from_an_extended_curve_in": "HSE06, DD-r²SCAN, HISS and r²SCAN", "relaxation_energy_eV": {"HSE06": 1.22, "DD-r²SCAN": 1.56, "HISS": 1.53, "r²SCAN": 0.44}, "phonon_energy_meV": {"HSE06": 54, "DD-r²SCAN": 59, "HISS": 59, "r²SCAN": 42}, "Huang_Rhys_factor": {"HSE06": 19.0, "DD-r²SCAN": 23.0, "HISS": 23.0, "r²SCAN": 4.8}}, {"charge": 0, "net_spin_μB": 0, "structure_in_HSE06": "One Si lies on a 6-fold site of Al, with 6 O at 1.77 to 1.89 Å. One Mg lies on a 6-fold site of Al, with 6 O at 1.94 to 2.09 Å. Those two atoms are 3.43 Å apart.", "relaxation_energy_eV": {"HSE06": 1.52, "DD-r²SCAN": 1.74, "HISS": 1.74, "r²SCAN": 0.5}, "phonon_energy_meV": {"HSE06": 64, "DD-r²SCAN": 64, "HISS": 64, "r²SCAN": 69}, "Huang_Rhys_factor": {"HSE06": 21.0, "DD-r²SCAN": 25.0, "HISS": 25.0, "r²SCAN": 5.1}}], "electron_capture": {"reaction": "Mg_Al–Si_Al(+1) + e⁻ → Mg_Al–Si_Al(0)", "centre": "attractive", "energy_released_eV": {"HSE06": 7.69, "DD-r²SCAN": 8.69, "HISS": 8.53, "r²SCAN": 7.24}, "barrier_rests_on_an_extended_curve_in": "r²SCAN", "barrier_on_the_curves_eV": {"HSE06": "over 2.5", "DD-r²SCAN": "over 2.5", "HISS": "over 2.5", "r²SCAN": "over 2.5"}, "Marcus's_barrier_eV": {"HSE06": "over 2.5", "DD-r²SCAN": "over 2.5", "HISS": "over 2.5", "r²SCAN": "over 2.5"}, "emitted_light_eV": {"HSE06": 6.18, "DD-r²SCAN": 6.95, "HISS": 6.79, "r²SCAN": 6.74}, "its_width_at_0_K_eV": {"HSE06": 0.81, "DD-r²SCAN": 0.83, "HISS": 0.83, "r²SCAN": 0.55}, "doubts_on_the_cross_section": "In HSE06 the capture releases over three times its relaxation energy, where one vibration gives far too little, and other routes usually take over. An attractive centre often captures much faster through its hydrogen-like states.", "direct_multiphonon_cross_section_at_300_K_cm²": {"HSE06": "under 1e-24", "DD-r²SCAN": "under 1e-24", "HISS": "under 1e-24", "r²SCAN": "under 1e-24"}, "in_HSE06": {"coupling_eV_per_u½Å": 0.0089, "coupling_taken_at": "Mg_Al–Si_Al(+1)", "Sommerfeld_factor_at_300_K": 10.0}}, "hole_capture": {"reaction": "Mg_Al–Si_Al(0) + h⁺ → Mg_Al–Si_Al(+1)", "centre": "neutral", "energy_released_eV": {"HSE06": 0.42, "DD-r²SCAN": 1.46, "HISS": 0.92, "r²SCAN": -0.09}, "barrier_rests_on_an_extended_curve_in": "HSE06, DD-r²SCAN, HISS and r²SCAN", "barrier_on_the_curves_eV": {"DD-r²SCAN": 0.0, "HISS": 0.07}, "Marcus's_barrier_eV": {"HSE06": 0.16, "DD-r²SCAN": 0.01, "HISS": 0.08, "r²SCAN": 0.17}, "absorbed_light_that_frees_the_carrier_eV": {"HSE06": 1.94, "DD-r²SCAN": 3.2, "HISS": 2.66, "r²SCAN": 0.41}, "direct_multiphonon_cross_section_at_300_K_cm²": {"HSE06": 2.2e-16, "DD-r²SCAN": 1.8e-14, "HISS": 2.5e-15, "r²SCAN": 5.4e-18}, "its_range_among_the_hybrids_in_decades": 1.9, "in_HSE06": {"coupling_eV_per_u½Å": 0.054, "coupling_taken_at": "Mg_Al–Si_Al(+1)", "Sommerfeld_factor_at_300_K": 1.0, "coefficient_at_300_K_cm³_per_s": 1.8e-09, "cross_section_cm²": {"150 K": 1.8e-16, "450 K": 3.6e-16}, "its_activation_energy_near_300_K_eV": 0.03}}, "agreement_between_methods": {"the_level_lies": {"in the gap's lower half": "HSE06, DD-r²SCAN and HISS", "outside the gap": "r²SCAN"}, "the_lower_barrier_on_the_curves_is": {"the hole's": "HSE06, DD-r²SCAN, HISS and r²SCAN"}, "the_electron's_capture_is": {"inverted": "HSE06, DD-r²SCAN, HISS and r²SCAN"}, "the_hole's_capture_is": {"not inverted": "HSE06, DD-r²SCAN, HISS and r²SCAN"}, "range_of_λ_among_the_hybrids_as_percent_of_its_mean": 18}, "atoms_in_HSE06": {"orbital_that_takes_the_carrier": "By Löwdin's projections at x = 0.5 and one k-point, which can make like atoms differ, it has 54% on O11 (mostly p) and 15% on O13 (mostly p), and 7% on the half of the atoms that is furthest from the defect.", "bonds_and_near_distances_that_change_most_Å_from_+1_to_0": ["O11–Mg1 2.334 → 2.084", "O11–O13 2.46 → 2.68", "Al1–O11 2.051 → 1.930", "Al2–O11 1.943 → 1.834", "O12–Al2 1.902 → 2.010", "Al3–O14 1.871 → 1.975", "Al4–O13 2.037 → 1.954"], "columns": "atom | place at x = 0, in Å from the defect's middle | move to x = 1, in Å | moments at x = 0 and 1, in μB | Bader charges likewise", "nearest_atoms": ["Si1 | 0.00 -1.35 -0.99 | 0.01 0.01 0.00 | 0.00 0.00 | 3.31 3.30", "Mg1 | 0.00 1.35 0.99 | 0.02 0.07 0.06 | 0.01 0.00 | 1.74 1.74", "O1 | 0.72 -2.72 -1.83 | 0.00 0.00 0.00 | 0.00 0.00 | -1.71 -1.71", "O2 | -1.54 -1.27 -1.87 | 0.00 0.01 0.01 | 0.00 0.00 | -1.71 -1.71", "O3 | -0.73 -0.24 0.19 | 0.02 0.02 0.01 | 0.00 0.00 | -1.71 -1.71", "O4 | 0.86 -0.03 -1.82 | 0.00 0.00 -0.01 | 0.00 0.00 | -1.71 -1.71", "O5 | -0.69 -2.60 0.23 | 0.00 0.01 0.00 | 0.00 0.00 | -1.71 -1.71", "O6 | 1.43 -1.33 0.24 | 0.01 -0.01 -0.01 | 0.00 0.00 | -1.71 -1.71", "O7 | 1.78 1.55 0.26 | 0.00 -0.02 -0.02 | 0.01 0.00 | -1.71 -1.72", "O8 | -0.94 2.88 0.28 | -0.04 -0.01 -0.04 | 0.02 0.00 | -1.70 -1.72", "O9 | 0.76 0.14 2.49 | 0.01 -0.03 0.01 | 0.00 0.00 | -1.71 -1.72", "O10 | -1.44 1.45 2.50 | -0.04 -0.03 -0.01 | 0.02 0.00 | -1.70 -1.72", "O11 | 0.87 2.81 2.60 | -0.08 -0.10 -0.10 | 0.65 0.00 | -1.13 -1.72", "Al1 | -0.01 1.38 3.78 | 0.04 0.04 -0.06 | 0.01 0.00 | 2.59 2.59", "Al2 | 2.49 2.79 1.54 | -0.11 -0.02 0.07 | 0.01 0.00 | 2.59 2.59", "Al3 | -0.04 4.27 3.34 | 0.06 -0.11 -0.05 | 0.01 0.00 | 2.59 2.59", "O12 | 3.91 2.80 0.27 | -0.02 0.01 0.01 | 0.00 0.00 | -1.73 -1.72", "O13 | 1.49 4.14 4.57 | 0.00 0.04 0.06 | 0.16 0.00 | -1.59 -1.73", "O14 | -0.72 5.44 4.62 | 0.02 -0.01 -0.01 | 0.00 0.00 | -1.73 -1.73", "Al4 | 0.00 4.14 5.97 | 0.03 0.02 -0.03 | 0.00 0.00 | 2.59 2.59"]}, "curves_in_HSE06": {"columns": "x | Q in u½Å | the cell's energy in eV above its own minimum, of Mg_Al–Si_Al(+1) | of Mg_Al–Si_Al(0). Brackets mark a point that the curve leaves out, as one charge's electrons are changing their state there or before it, and a dash one that wasn't obtained.", "points": ["-1.65 | -2.59 | 2.607 | 7.557", "-1.23 | -1.92 | 1.406 | 5.346", "-0.81 | -1.27 | 0.608 | 3.585", "-0.42 | -0.65 | 0.156 | 2.214", "0.00 | 0.00 | 0.000 | 1.122", "0.25 | 0.39 | 0.052 | 0.638", "0.50 | 0.78 | 0.193 | 0.287", "0.75 | 1.17 | (0.378) | 0.073", "1.00 | 1.56 | (0.484) | 0.000", "1.35 | 2.11 | (0.649) | 0.147", "1.70 | 2.65 | (1.104) | 0.612", "2.04 | 3.19 | (1.890) | 1.416", "2.39 | 3.74 | (3.073) | 2.623"]}, "host_crystal": {"primitive_cell_Å": ["-4.7596 0.0000 0.0000", "2.3798 -4.1219 0.0000", "-2.3798 1.3740 4.3321"], "supercell_matrix": [[-2, -3, -1], [0, 2, -1], [3, 0, -1]], "nearest_image_Å": 12.7, "means_over_directions_in_r²SCAN": {"optical_permittivity": 3.1, "static_permittivity": 10.1, "mean_longitudinal_optical_phonon_meV": 108}, "masses_of_one_band_and_valley_in_HSE06": {"electron": {"density_of_states": 0.38, "harmonic_mean": 0.38}, "hole": {"density_of_states": 2.1, "harmonic_mean": 0.9}}}, "notes_on_the_results": {"notes_with_values_in_HSE06_unless_they_name_another_method": ["This Mg_Al–Si_Al(0) lies 0.06 eV above the lowest that was found at that charge. The level between the two charges' lowest states is at 0.36 eV from the valence band's edge.", "In r²SCAN the level lies outside the gap, so one of the two charges would give up its carrier to a band.", "In r²SCAN the carrier's orbital reaches across much of the cell, so its values may depend on the cell's size."]}, "run_times": ["HSE06 relaxation and search for lower electronic states in our DFT code, 3 runs (190 atoms): 21 to 26 s each on one H100.", "HSE06 in our DFT code: both charges' relaxations, the points of both curves, and the searches for lower electronic states (190 atoms): 182 s on one H100.", "HSE06 relaxation of the perfect supercell, and band edges in the primitive cell, in our DFT code (190 atoms): 22 s on one H200.", "HSE06 electron–phonon couplings with the band edges in our DFT code (190 atoms): 89 s on one H100.", "DD-r²SCAN in our DFT code: both charges' relaxations, the points of both curves, and the searches for lower electronic states (190 atoms): 220 s on one H100.", "DD-r²SCAN relaxation of the perfect supercell, and band edges in the primitive cell, in our DFT code (190 atoms): 14 s on one H200.", "HISS in our DFT code: both charges' relaxations, the points of both curves, and the searches for lower electronic states (190 atoms): 223 s on one H100.", "HISS relaxation of the perfect supercell, and band edges in the primitive cell, in our DFT code (190 atoms): 28 s on one H200.", "r²SCAN in our DFT code: both charges' relaxations, the points of both curves, and the searches for lower electronic states (190 atoms): 569 s on 32 vCPUs (Intel Xeon 6975P-C).", "r²SCAN relaxation of the perfect supercell, and band edges in the primitive cell, in our DFT code (190 atoms): 12 s on 32 vCPUs (AMD EPYC)."]}